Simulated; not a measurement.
{"formula": "TiMo2Cr2", "space_group": "Cmcm", "property": "orbital make-up of the electronic states", "method": {"name": "r²SCAN, with Löwdin's projections of the states", "program": "our DFT code", "known_error": "In our tests on 61 crystals, our DFT code and VASP agreed within 0.05 eV on a centre and 1 point on a share nine times in ten, but another choice of orbitals often changes a share by 10 to 60% of itself, and typically moves a centre by 0.1 eV, or by 0.3 for an early metal's d and 0.7 for a metal's p."}, "notes": ["Our DFT code projects the states on free atoms' orbitals, made orthogonal by Löwdin's method, and our own script averages over energy, so counts and shares are approximate.", "A shell's centre is the mean energy of the middle 80% of its filled states, over all its element's atoms, and its marks are the means around their 10% and 90% points. Its count includes its share of the bonds, so a formally empty shell has one too.", "Energies are from the Fermi level, and states are counted down to −17 eV. A shell may have gaps between its marks, so its centre is a mean and needn't be a level. Weight in a distant band can pull a mark far out, and the centre too.", "Densities of states are of both spins, and are converged to about 5%, except beside narrow peaks and in dips. Those at the Fermi level are averaged over about 0.1 eV, so beside a steep edge they take in its tail.", "The rest of the states lies in shells that aren't named, such as most elements' outer s, or in no orbital, as between the atoms. Most metals' empty p shells aren't projected on, so their neighbours' counts and shares take in part of that weight.", "The remaining notes are on the crystal's structure and ground state.", "r²SCAN puts the magnetic metals Cr, Fe and Co too low in energy beside many of their compounds, so one that has been made can seem unstable, most of all where that element is among its competing phases.", "r²SCAN can give a metal moments that are too large, or that the real one lacks, and can choose the wrong order."], "values": {"filled_shells": {"Ti 3d": {"electrons_per_atom": 2.8, "centre_eV": -1.69, "lower_mark_eV": -3.6, "upper_mark_eV": -0.3}, "Mo 4d": {"electrons_per_atom": 5.2, "centre_eV": -2.59, "lower_mark_eV": -4.1, "upper_mark_eV": -0.9}, "Cr 3d": {"electrons_per_atom": 5.2, "centre_eV": -1.79, "lower_mark_eV": -3.6, "upper_mark_eV": -0.5}}, "states_at_the_fermi_level_per_eV_per_atom": 0.71, "mean_states_per_eV_per_atom_in_ranges_from_the_fermi_level": {"−1.5 to 0 eV": 1.23, "−0.3 to 0 eV": 0.79, "0 to 0.3 eV": 0.59, "0 to 1.5 eV": 0.8}, "shares_at_the_fermi_level_percent": {"Cr 3d": 40, "Ti 3d": 23, "Mo 4d": 20, "the rest": 16}, "states_at_the_fermi_level_per_eV_per_atom_of_its_element": {"Ti 3d": 0.81, "Mo 4d": 0.36, "Cr 3d": 0.71}}, "structure": {"cell": {"a": 3.039, "b": 21.461, "c": 4.341}, "sites": [["Ti", "4c", 0, 0.1464, 0.25], ["Mo", "4c", 0, 0.7535, 0.25], ["Mo", "4c", 0, 0.95, 0.25], ["Cr", "4c", 0, 0.3522, 0.25], ["Cr", "4c", 0, 0.5469, 0.25]], "relaxed_in": "r²SCAN", "starting_structure": "a calculated one from the Alexandria database"}, "ground_state": {"method": "r²SCAN", "program": "our DFT code", "energy_above_hull_meV_per_atom": 171, "magnetic_order": "ferrimagnetic"}, "notes_on_the_results": {"notes": ["Within 1.5 eV of the Fermi level the density of states, per eV and atom and averaged over about 0.1 eV, is highest (1.69) at the upper end of that range. Within 1.5 eV of the Fermi level it is lowest (0.50) at +0.30 eV."]}, "run_times": {"this_property": ["Our DFT code, r²SCAN single point with density of states (10 atoms, 1,152 k-points, 7,260-point k-mesh for the density of states, spin-polarised): 6.1 min on 16 vCPUs (Intel Xeon)."]}}